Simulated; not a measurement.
{"title": "CH₃* + H* → CH₄(g), at two bonded surface atoms (In–CH₃ and As–H) on InAs(110)", "sort": "recombinative desorption", "process": "epitaxy on InAs from the vapour, or its doping, pretreatment or contamination", "equation": "CH₃* + H* → CH₄(g)", "surface": "InAs(110): unreconstructed, and the face of cleavage rather than the usual one of growth. It is clean but for the reacting site. The site is two bonded surface atoms (In and As), of which the first bears CH₃ and the second H. In the equation, * marks a group on the surface.", "series": [{"series": "recombinative desorption, as the crystal changes (reaction: CH₃* + H* → CH₄(g); face: (110); cover of the other sites: none; site: two bonded surface atoms)", "what_changes": "the crystal", "here": "InAs, at two bonded surface atoms (In–CH₃ and As–H)"}, {"series": "recombinative desorption, as the reaction changes (crystal: InAs; face: (110); cover of the other sites: none; site: two bonded surface atoms)", "what_changes": "the reaction", "here": "CH₃* + H* → CH₄(g), at two bonded surface atoms (In–CH₃ and As–H)"}, {"series": "recombinative desorption, as the site changes (reaction: CH₃* + H* → CH₄(g); crystal: InAs; face: (110); cover of the other sites: none)", "what_changes": "the site", "here": "at two bonded surface atoms (In–CH₃ and As–H)"}], "method": {"slab": "The slab has 5 atomic layers, and was built at the bulk's r²SCAN+rVV10 lattice constants. Its lowest layer is held, as is the underside's ending of H. The top's reconstruction and cover were chosen, and weren't tested against others. For this record DFT relaxed all but the 24 held atoms of the slab's 77 (In₃₀As₃₀CH₁₆), in a periodic cell of 12.90 by 12.17 Å at 90° (1.57 nm²) that is 25 Å high.", "dft": "Plane-wave PAW DFT in our DFT code, with a cutoff of 510 eV (around which the plane waves fade out), a 2×2 mesh of k-points shifted from Γ by 0.5 and 0.5 of a step, Gaussian smearing of 0.02 eV and a dipole correction. Each gas is one molecule in a box, at the same cutoff. Structures were converged on r²SCAN+rVV10's own forces, to 0.03 eV/Å unless a doubt says otherwise, by our optimiser, in which a learned potential only chooses the next point. Each energy is then a single point with a search for lower electronic states, magnetic ones included. The values in HSE06-D3(BJ), rev-vdW-DF2, RPBE and ωB97M-V are such single points on r²SCAN+rVV10's structures, and not those methods' own minima or saddles. RPBE has no dispersion term, so can put a state that dispersion binds, as it does a large adsorbed molecule, far too high.", "search": "Paths were searched with the potential PET-MAD (PET-MAD-S 1.6, learned from r²SCAN without spin), with D3(BJ) added. From 1 choice of reacting atoms it relaxed 97 poses with the bonds half made, tried to climb from 3 of them to saddles, and drove the bonds from 10 other starts, and found 8 paths, repeats included. 2 of the lowest paths were then tried in DFT. The record gives one that runs downhill from the gas if there is one, and otherwise the lowest, preferring those without side reactions. Each saddle has a negative curvature in DFT, and was followed down on both sides. A lower path, or another reaction altogether, may exist.", "zero_point_terms": "They are harmonic, from the vibrations of 11 atoms at and around the reacting bonds, with all the others held. Each is for r²SCAN+rVV10's own states, and needn't suit a method whose value is between others.", "warnings": "The optimiser's points go through the program's interface for dynamics, which can warn of a trajectory's energy whenever the search jumps to an unrelated structure. A real change of electronic state at a given structure shows against its single point, and is then listed as a doubt."}, "known_errors": ["This sort of step missed our check against measurements. Against 6 measured barriers to the desorption of H₂ from Si, Ge and diamond, and of HCl and HBr from Ge, with zero-point terms added and the lowest of our mechanisms for each, r²SCAN+rVV10 was off by 0.33 eV on average (15% of their mean size), and too high in 4. On the same structures the error was 0.34 eV (15%) in HSE06-D3(BJ), 0.43 eV (19%) in rev-vdW-DF2, 0.49 eV (21%) in RPBE. Of 8 differences over 0.3 eV between those cases, r²SCAN+rVV10 had the right sign in 8, and was off by 0.63 eV (39%) on average. Most of the references rest on desorption peaks with an assumed prefactor, and are uncertain by about 15%. The largest misses, on diamond, are each for one mechanism. ", "In 94 random steps of this kind, a second search with two to four times the tries found a path more than 0.1 eV lower, or one with no barrier, in 6, where barriers averaged 1.0 eV. Six slower ones hadn't ended, and neither search can find a mechanism that wasn't among its routes.", "On our structures, mostly of non-metals, VASP's single points repeated 133 of r²SCAN+rVV10's barriers to 0.008 eV on average (1% of their mean size), and 159 reaction energies to 0.012 eV (1%). A finer k-mesh moved such values by under 0.01 eV on average (under 1%), and by 0.17 eV at most.", "Energies are electronic ones, extrapolated to no smearing, with no zero-point, thermal or entropy terms and no spin–orbit coupling. They hold for this slab and coverage, and the slab's size wasn't varied for this case."], "reacting_bonds": {"site_and_mechanism": "the two groups join and leave", "bonds_to_form": ["C74–H73"], "bonds_to_break": ["In8–C74", "As4–H73"]}, "outcome": "One saddle was found on the path.", "values": [{"quantity": "barrier", "definition": "The energy of the saddle less that of the surface before the step. The path itself starts 0.34 eV above the latter, and no barrier between those two was calculated.", "eV": {"r²SCAN+rVV10": 1.5, "HSE06-D3(BJ)": 1.6, "rev-vdW-DF2": 1.42, "RPBE": 1.46, "ωB97M-V": 1.8}, "agreement": "The slab's 4 methods with dispersion span 0.38 eV, or 25% of r²SCAN+rVV10's value.", "zero_point_term_to_add_eV": {"r²SCAN+rVV10": -0.07}}, {"quantity": "reverse barrier", "definition": "The energy of the saddle less that of the path's end.", "eV": {"r²SCAN+rVV10": 2.15, "HSE06-D3(BJ)": 2.21, "rev-vdW-DF2": 2.11, "RPBE": 2.21, "ωB97M-V": 2.37}, "agreement": "The slab's 4 methods with dispersion span 0.26 eV, or 12% of r²SCAN+rVV10's value.", "zero_point_term_to_add_eV": {"r²SCAN+rVV10": -0.16}}, {"quantity": "reaction energy", "definition": "The energy of the products apart less that of the surface before the step. It's negative where the step releases energy. The surface after is the lowest of 2 relaxed forms.", "eV": {"r²SCAN+rVV10": -0.44, "HSE06-D3(BJ)": -0.37, "rev-vdW-DF2": -0.53, "RPBE": -0.88, "ωB97M-V": -0.34}, "agreement": "The slab's 4 methods with dispersion agree on the sign, and span 0.19 eV, or 43% of r²SCAN+rVV10's value. RPBE, without dispersion, has the same sign as r²SCAN+rVV10.", "zero_point_term_to_add_eV": {"r²SCAN+rVV10": 0.05}}, {"quantity": "reaction energy before anything leaves", "definition": "The energy of the path's end less that of the surface before the step.", "eV": {"r²SCAN+rVV10": -0.65, "HSE06-D3(BJ)": -0.62, "rev-vdW-DF2": -0.68, "RPBE": -0.75, "ωB97M-V": -0.58}, "agreement": "The slab's 4 methods with dispersion agree on the sign, and span 0.10 eV, or 15% of r²SCAN+rVV10's value. RPBE, without dispersion, has the same sign as r²SCAN+rVV10.", "zero_point_term_to_add_eV": {"r²SCAN+rVV10": 0.08}}, {"quantity": "desorption energy of what leaves", "definition": "The energy of the products apart less that of the path's end. It includes the surface's relaxation afterwards, and no barrier to it was searched for.", "eV": {"r²SCAN+rVV10": 0.21, "HSE06-D3(BJ)": 0.24, "rev-vdW-DF2": 0.15, "RPBE": -0.13, "ωB97M-V": 0.23}, "agreement": "The slab's 4 methods with dispersion agree on the sign, and span 0.09 eV, or 43% of r²SCAN+rVV10's value. RPBE, without dispersion, has the opposite sign to r²SCAN+rVV10.", "zero_point_term_to_add_eV": {"r²SCAN+rVV10": -0.03}}], "rate_constants": {"about": "log₁₀ of rates in s⁻¹ over one saddle at one site, by harmonic transition-state theory. Each takes its method's energies, and r²SCAN+rVV10's quantum vibrations of the atoms that the zero-point terms cover, with those under 50 cm⁻¹ raised to that. The spread is that of the methods with dispersion. It isn't the whole error, since tunnelling, other paths, anharmonic motion and the other atoms' entropy are left out. None is given where a barrier is too low for the theory, or from a molecule that the method binds by under 3kT. They haven't been checked against measurements, and aren't rates of growth or etching.", "tables": [{"of": "From the surface before the step over the saddle.", "rates": [{"celsius": 400, "log10_per_second": {"r²SCAN+rVV10": 2.0, "HSE06-D3(BJ)": 1.3, "rev-vdW-DF2": 2.6, "RPBE": 2.3, "ωB97M-V": -0.2}, "spread_in_decades": 2.8}, {"celsius": 550, "log10_per_second": {"r²SCAN+rVV10": 4.0, "HSE06-D3(BJ)": 3.4, "rev-vdW-DF2": 4.5, "RPBE": 4.2, "ωB97M-V": 2.2}, "spread_in_decades": 2.3}, {"celsius": 700, "log10_per_second": {"r²SCAN+rVV10": 5.4, "HSE06-D3(BJ)": 4.9, "rev-vdW-DF2": 5.8, "RPBE": 5.6, "ωB97M-V": 3.9}, "spread_in_decades": 1.9}]}, {"of": "Backwards from the path's end over the saddle. The molecule can desorb instead, so this doesn't rank gases by how readily they react.", "rates": [{"celsius": 400, "log10_per_second": {"r²SCAN+rVV10": -3.5, "HSE06-D3(BJ)": -4.0, "rev-vdW-DF2": null, "RPBE": null, "ωB97M-V": -5.2}}]}]}, "states": {"about": "All of these are r²SCAN+rVV10's, unless a key names another method. An atom's number is its place in the cell, and a bonded neighbour is any atom within about 1.3 times the sum of the covalent radii, which at a saddle can be a mere contact. Energies count from the surface before the step, with any arriving gas far away. An imaginary wavenumber is from DFT's curvature along a direction that the optimiser's model gave, so its size is a lower limit. Stiff vibrations are the harmonic ones above 1300 cm⁻¹, of the atoms around the reacting bonds alone. A slab's gap and edges are those of the whole thin slab at its k-points, surface states and underside included, so they aren't the material's own. Those points omit Γ, so they can overstate even the slab's gap, and serve only to compare states. Where a molecule has no bound empty level, its LUMO is a state of its box. The dipole is the whole cell's, and is positive where its positive end is on top.", "in_order": [{"state": "the surface before the step", "is": "a minimum", "energy_eV": 0.0, "lengths_Å": {"C74–H73": 4.37, "In8–C74": 2.17, "As4–H73": 1.51}, "stiff_vibrations_per_cm": [1444, 1446, 2175, 3029, 3127, 3131], "bonded_neighbours_Å": {"As4": "H73 1.51, In7 2.63, In16 2.65, In8 2.78", "In8": "C74 2.17, As5 2.63, As20 2.66, As4 2.78", "H73": "As4 1.51", "C74": "H75 1.09, H76 1.09, H77 1.09, In8 2.17"}, "bader_charges_e": {"As4": -0.35, "In8": 0.96, "H73": -0.22, "C74": -0.37}, "gap_eV": {"r²SCAN+rVV10": 1.83, "HSE06-D3(BJ)": 2.18}, "band_edges_from_the_vacuum_eV": {"r²SCAN+rVV10": {"highest_filled": -5.29, "lowest_empty": -3.45}, "HSE06-D3(BJ)": {"highest_filled": -5.45, "lowest_empty": -3.27}}, "dipole_e_Å": 0.18}, {"state": "the path's start", "is": "a minimum", "energy_eV": 0.34, "lengths_Å": {"C74–H73": 4.12, "In8–C74": 2.16, "As4–H73": 1.53}}, {"state": "the saddle", "is": "a saddle", "energy_eV": 1.5, "lengths_Å": {"C74–H73": 1.62, "In8–C74": 2.34, "As4–H73": 1.8}, "angles_deg": {"In8–C74–H73": 55, "As4–H73–C74": 166}, "imaginary_wavenumber_per_cm": 1197, "stiff_vibrations_per_cm": [1340, 1431, 1450, 2994, 3080, 3142], "bonded_neighbours_Å": {"As4": "H73 1.80, In7 2.60, In16 2.65, In8 3.00", "In8": "H73 1.95, C74 2.34, As5 2.58, As20 2.59, As4 3.00", "H73": "As4 1.80, In8 1.95", "C74": "H75 1.09, H77 1.09, H76 1.10, In8 2.34"}, "bader_charges_e": {"As4": -0.62, "In8": 0.91, "H73": 0.02, "C74": -0.38}, "gap_eV": {"r²SCAN+rVV10": 1.82, "HSE06-D3(BJ)": 2.16}, "dipole_e_Å": 0.16}, {"state": "the path's end", "is": "a minimum", "energy_eV": -0.65, "lengths_Å": {"C74–H73": 1.09, "In8–C74": 3.23, "As4–H73": 3.43}, "bonded_neighbours_Å": {"As4": "In7 2.61, In8 2.61, In16 2.65", "In8": "As20 2.61, As5 2.61, As4 2.61", "H73": "C74 1.09", "C74": "H75 1.09, H77 1.09, H73 1.09, H76 1.09"}, "bader_charges_e": {"As4": -0.69, "In8": 0.78, "H73": -0.01, "C74": -0.03}, "gap_eV": {"r²SCAN+rVV10": 1.8, "HSE06-D3(BJ)": 2.14}, "dipole_e_Å": 0.21}, {"state": "the surface after the step", "is": "a minimum", "bonded_neighbours_Å": {"As4": "In7 2.61, In8 2.61, In16 2.65", "In8": "As20 2.60, As5 2.61, As4 2.61"}, "bader_charges_e": {"As4": -0.68, "In8": 0.74}, "gap_eV": {"r²SCAN+rVV10": 1.79, "HSE06-D3(BJ)": 2.13}, "band_edges_from_the_vacuum_eV": {"r²SCAN+rVV10": {"highest_filled": -5.36, "lowest_empty": -3.57}, "HSE06-D3(BJ)": {"highest_filled": -5.51, "lowest_empty": -3.38}}, "dipole_e_Å": 0.12}, {"state": "the leaving gas", "is": "a molecule of CH₄", "lengths_Å": {"C74–H73": 1.09}, "bonded_neighbours_Å": {"H73": "C74 1.09", "C74": "H75 1.09, H76 1.09, H77 1.09, H73 1.09"}, "bader_charges_e": {"H73": 0.0, "C74": 0.02}, "homo_lumo_gap_eV": {"r²SCAN+rVV10": 9.74, "HSE06-D3(BJ)": 10.18}}]}, "structures": {"about": "Positions in Å of the reacting groups and the atoms that hold them, with the vacuum along +z. The slab is periodic in its plane, so two bonded atoms may be printed a cell apart. The minima and saddles are r²SCAN+rVV10's.", "the path's start": "As4 2.20 4.66 15.82; As5 6.46 4.22 16.32; In7 -0.23 5.61 15.54; In8 4.65 6.10 16.20; In16 2.14 2.88 13.84; As20 4.36 7.47 13.93; H73 2.41 5.62 14.65; C74 4.21 7.26 17.97; H75 4.20 6.61 18.84; H76 4.97 8.03 18.09; H77 3.23 7.74 17.86", "the saddle": "As4 2.09 4.21 16.32; As5 6.47 4.20 16.30; In7 -0.05 5.49 15.58; In8 4.55 5.83 15.73; In16 2.20 3.03 13.95; As20 4.28 7.51 13.79; H73 2.96 5.71 16.84; C74 3.73 6.87 17.66; H75 3.86 6.28 18.56; H76 4.49 7.65 17.62; H77 2.76 7.38 17.66", "the path's end": "As4 2.15 4.25 16.27; As5 6.45 4.25 16.28; In7 0.00 5.54 15.56; In8 4.30 5.56 15.58; In16 2.15 2.96 13.96; As20 4.30 7.51 13.86; H73 3.35 6.93 18.04; C74 4.30 7.42 18.22; H75 5.04 6.69 18.55; H76 4.65 7.93 17.32; H77 4.16 8.17 19.00"}, "run_times": ["relaxations with the learned potential PET-MAD and D3(BJ) (77 atoms): 30 s on 8 vCPUs (AMD EPYC).", "search for the step's paths with the learned potential PET-MAD and D3(BJ) (77 atoms): 1,300 s on 16 vCPUs (AMD EPYC).", "r²SCAN+rVV10 relaxation in our DFT code, with the learned potential PET-MAD choosing the steps, 3 runs (72 to 77 atoms): 92 to 222 s each on 16 vCPUs (AMD EPYC, Intel Xeon).", "r²SCAN+rVV10 single point in our DFT code, with a search for lower electronic states, 7 runs (72 to 77 atoms): 119 to 524 s each on 16 vCPUs (AMD EPYC, Intel Xeon).", "r²SCAN+rVV10 search for saddles and their ends in our DFT code, with the learned potential PET-MAD choosing the steps (77 atoms): 1,170 s on 16 vCPUs (Intel Xeon).", "r²SCAN+rVV10 relaxation of a molecule in our DFT code, with the learned potential PET-MAD choosing the steps (5 atoms): 18 s on 8 vCPUs (AMD EPYC).", "r²SCAN+rVV10 single point of a molecule in our DFT code, with a search for lower electronic states (5 atoms): 27 s on 8 vCPUs (AMD EPYC).", "rev-vdW-DF2 single point of a molecule in our DFT code, with a search for lower electronic states (5 atoms): 17 s on 8 vCPUs (AMD EPYC).", "RPBE single point of a molecule in our DFT code, with a search for lower electronic states (5 atoms): 10 s on 8 vCPUs (AMD EPYC).", "HSE06-D3(BJ) single point of a molecule in our DFT code, with a search for lower electronic states (5 atoms): 18 s on 8 vCPUs (AMD EPYC).", "ωB97M-V single point of a molecule in our DFT code, with a search for lower electronic states (5 atoms): 43 s on 8 vCPUs (AMD EPYC).", "rev-vdW-DF2 single point in our DFT code, with a search for lower electronic states (77 atoms): 79 s on 16 vCPUs (AMD EPYC).", "RPBE single point in our DFT code, with a search for lower electronic states (77 atoms): 154 s on 16 vCPUs (Intel Xeon).", "HSE06-D3(BJ) single point in our DFT code, with a search for lower electronic states (77 atoms): 24 s on one H100.", "ωB97M-V single point in our DFT code, with a search for lower electronic states (77 atoms): 72 s on one H100.", "rev-vdW-DF2 single points on 3 structures in our DFT code, with a search for lower electronic states (77 atoms): 962 s on 16 vCPUs (Intel Xeon).", "RPBE single points on 3 structures in our DFT code, with a search for lower electronic states (77 atoms): 205 s on 16 vCPUs (AMD EPYC).", "HSE06-D3(BJ) single points on 3 structures in our DFT code, with a search for lower electronic states (77 atoms): 71 s on one H100.", "ωB97M-V single points on 3 structures in our DFT code, with a search for lower electronic states (77 atoms): 211 s on one H100.", "r²SCAN+rVV10 force constants by finite differences in our DFT code, 4 runs (72 to 77 atoms): 456 to 4,112 s each on 16 vCPUs (AMD EPYC, Intel Xeon).", "r²SCAN+rVV10 force constants by finite differences in our DFT code (5 atoms): 75 s on 8 vCPUs (AMD EPYC)."]}